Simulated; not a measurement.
{"formula": "SrIn2As2", "space_group": "P6_3/mmc", "property": "relaxed structure and ground state", "method": {"name": "B3LYP", "program": "dft", "in_general": "The crystal is relaxed with density functional theory in a plane-wave PAW code, using B3LYP, a hybrid functional that was fitted to molecules, with a fifth of exact exchange, with spin. DFT starts from a learned potential's guess (PET-MAD or PET-OMat) where that lies near the starting structure, and from the starting structure too where the guess goes far. A few collinear magnetic orders are tried wherever a moment survives, and the relaxation keeps the starting symmetry unless such an order lowers it. All this is at 0 K, for perfectly ordered crystals, without zero-point energy, spin–orbit coupling, a Hubbard U or long-range dispersion forces. Here r²SCAN relaxes each crystal first and searches its magnetic orders. B3LYP then relaxes it again on a coarser k-mesh, and its energy is corrected to the usual mesh by the change that r²SCAN shows between the two. In HSE06, where we tested it, that leaves an error of about 2 meV per atom in an insulator, and up to 20 in a metal. Where both functionals give a crystal no moments and a gap of over 0.15 eV, and r²SCAN shows that the coarser mesh displaces its structure, that is corrected in the same way."}, "caution": "Some of these results are doubtful; see the notes after them.", "structure": {"cell": {"a": 4.33, "c": 18.444}, "sites": [["Sr", "2a", 0, 0, 0], ["In", "4f", "1/3", "2/3", 0.173], ["As", "4f", "1/3", "2/3", 0.6091]], "relaxed_in": "B3LYP", "starting_structure": "a calculated one from the Materials Project", "before_relaxation": {"space_group": "P6_3/mmc", "cell": {"a": 4.259, "c": 18.205}, "sites": [["Sr", "2a", 0, 0, 0], ["In", "4f", "1/3", "2/3", 0.1731], ["As", "4f", "1/3", "2/3", 0.6088]]}}, "values": {"volume_Å3_per_atom": 29.94, "density_g_per_cm3": 5.18, "formation_energy_eV_per_atom": -0.781, "magnetic_order": "none"}, "notes_on_the_results": {"notes": ["Relaxed SrIn₂As₂: space group P6_3/mmc, 10 atoms in the primitive cell, 29.94 Å³ per atom, 5.18 g/cm³", "Neighbours: Sr has 6 As at 3.21 Å [SrAs₆ octahedron, angles 85 to 95°]. In has 3 As at 2.76 Å and 1 In at 2.84 Å [InAs₃, with angles of 103°]. As has 3 In at 2.76 Å and 3 Sr at 3.21 Å.", "Formation energy: −0.781 eV per atom, from fcc Sr (space group Fm-3m), tetragonal In (space group I4/mmm) and grey As (space group R-3m).", "Magnetism: no moments.", "r²SCAN had relaxed the crystal to 28.51 Å³ per atom.", "Band gap (B3LYP): not settled. The run ends with no gap, but an unscreened hybrid keeps a slight overlap of bands that its start had, so a gap of a few tenths of an eV isn't ruled out."]}, "run_times": {"this_calculation": ["r²SCAN single point, 6 runs (10 atoms): from 7 s (128 k-points, light settings) to 28 s (432 k-points) on 4 vCPUs, summing to 85 s.", "r²SCAN relaxation (10 atoms, 162 k-points, 5 steps): 21 s on 4 vCPUs (Intel Xeon 6975P-C).", "B3LYP relaxation (10 atoms, 72 k-points, 6 steps): 4.5 min on 16 vCPUs (Intel Xeon).", "r²SCAN single point with band energies, 5 runs (10 atoms, 98 k-points): from 8 s (bands at 13 k-points) to 15 s (bands at 63 k-points) on 4 vCPUs (AMD EPYC), summing to 54 s.", "r²SCAN single point with band energies (10 atoms, 98 k-points, bands at 246 k-points): 25 s on 16 vCPUs (Intel Xeon).", "B3LYP single point (10 atoms, 98 k-points): 57 s on 16 vCPUs (Intel Xeon).", "B3LYP single point with band energies (10 atoms, 98 k-points, bands at 1 k-point): 83 s on 16 vCPUs (Intel Xeon).", "Together these used 2.1 vCPU-hours."]}}